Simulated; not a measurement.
{"formula": "Y4Ga3Sn", "space_group": "Pmm2", "property": "magnetic ground state among collinear orders", "method": {"name": "r²SCAN", "program": "dft", "known_error": "On metals with no moment on V to Ni or in an f shell in our tests, it told rightly whether a magnet has a net moment or is an antiferromagnet in 4 of 7, gave moments to 7 of 18 that have no magnetic order, and made weak magnets' moments several times too large. Its competing phases and elements may have used any of our builds. Put on one zero, their energies agreed within 0.13 meV per atom in nine of ten, but about one magnetic run in fifty ended in another state."}, "notes": ["The moments are spins alone, and a site's is that within a sphere whose radius is about 0.4 of its atom's shortest bond.", "A label such as Y1 counts that element's sites, in the structure's order.", "The values with spin–orbit coupling rest on a further run, with no atom moved and the spins started along c. All the others leave it out.", "The polarisation is averaged over about 0.1 eV."], "caution": "Some of these results are doubtful; see the notes after them.", "structure": {"cell": {"a": 4.114, "b": 4.394, "c": 10.985}, "sites": [["Y", "1a", 0, 0, 0], ["Y", "1b", 0, 0.5, 0.4908], ["Y", "1c", 0.5, 0, 0.7091], ["Y", "1d", 0.5, 0.5, 0.2228], ["Ga", "1a", 0, 0, 0.281], ["Ga", "1b", 0, 0.5, 0.767], ["Ga", "1c", 0.5, 0, 0.4288], ["Sn", "1d", 0.5, 0.5, 0.9313]], "relaxed_in": "r²SCAN", "starting_structure": "a calculated one from the Alexandria database"}, "values": {"magnetic_order": "ferromagnetic", "kind_of_order_is_decided_in_this_method": false, "net_moment_μB_per_formula_unit": 1.11, "magnetisation_T": 0.065, "site_moments_μB": {"Y1": 0.11, "Y2": 0.1, "Y3": 0.1, "Y4": 0.11}, "spin_polarisation_at_fermi_level_percent": 3, "with_spin_orbit": {"net_spin_moment_μB_per_formula_unit": 1.22}, "without_it_on_the_same_k_points": {"net_spin_moment_μB_per_formula_unit": 1.22}, "list_of_orders": [{"order": "parallel spins", "energy_meV_per_magnetic_atom": -0.1}, {"order": "no moments", "energy_meV_per_magnetic_atom": 6.4}]}, "ground_state": {"method": "r²SCAN", "program": "dft", "energy_above_hull_meV_per_atom": 10}, "notes_on_the_results": {"notes": ["By their coarse meshes of k-points, the list's energies can be several meV off.", "The magnetic order is undecided, since the lowest states are too close to rank with confidence. One of them has a net moment of 0.5 μB per formula unit, and the values are for another. DFT often gives a metal weak moments that the real one lacks, so this one's may not be real.", "This is the lowest state found from nine collinear starts. The list's distances and energies, per Y, are from rougher runs with fewer k-points, on the structure relaxed from parallel spins. With the two compared states relaxed and with the full k-points, the best other state lies 6.6 meV per Y higher."]}}